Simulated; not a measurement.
{"formula": "YSnF7", "space_group": "P2_1/c", "property": "band gap under pressure", "method": {"name": "r²SCAN, from cells of slightly less and more volume with the shape and atoms relaxed, at 0 K", "program": "dft", "known_error": "In our tests of r²SCAN on nine mostly stiff crystals without moments, the gap's dE/d ln V was on average 1.0 eV from the measured one and its dE/dP 7 meV per GPa, though a soft crystal's error per GPa can be many times that."}, "notes": ["The slopes leave out spin–orbit coupling, which can change them.", "The remaining notes are on the crystal's structure and ground state.", "The gap of a halide in r²SCAN is typically 25 to 35% too narrow, by our tests."], "caution": "Some of these results are doubtful; see the notes after them.", "values": {"gap_slope_with_pressure_meV_per_GPa": null, "gap_slope_with_log_volume_eV": null, "least_direct_gap_slope_with_log_volume_eV": null, "hydrostatic_bulk_modulus_GPa": 51.3}, "structure": {"cell": {"a": 8.868, "b": 5.563, "c": 11.966, "beta": 117.62}, "sites": [["Y", "4e", 0.1866, 0.2416, 0.2654], ["Sn", "4e", 0.2719, 0.7433, 0.0431], ["F", "4e", 0.0226, 0.7415, 0.9462], ["F", "4e", 0.0327, 0.5864, 0.7332], ["F", "4e", 0.2558, 0.5448, 0.1741], ["F", "4e", 0.2723, 0.0252, 0.1426], ["F", "4e", 0.2782, 0.055, 0.4553], ["F", "4e", 0.2908, 0.5492, 0.4171], ["F", "4e", 0.479, 0.2268, 0.3605]], "relaxed_in": "r²SCAN", "starting_structure": "a calculated one from the Materials Project"}, "ground_state": {"method": "r²SCAN", "program": "dft", "energy_above_hull_meV_per_atom": 0, "band_gap_eV": 6.23, "band_gap_with_spin_orbit_eV": 6.23, "magnetic_order": "none"}, "notes_on_the_results": {"notes": ["With 2% less and more volume (steps of 0.02 in ln V), and the shape and atoms relaxed, the pressure changes by +1.04 and −1.01 GPa, which is a bulk modulus of 51.3 GPa. Each 1% of volume changes a by 0.31%, b by 0.54% and c by 0.14%, and the angles too.", "The r²SCAN gap changes by +85 meV when squeezed and by −98 meV when stretched. Those make no single slope. The squeezed side alone gives a dE/d ln V of −4.25 eV and the stretched side −4.88, and neither counts as a result.", "The least direct gap changes by +85 meV when squeezed and by −98 meV when stretched. Those make no single slope. The squeezed side alone gives a dE/d ln V of −4.25 eV and the stretched side −4.88, and neither counts as a result."]}, "run_times": {"this_property": ["r²SCAN relaxation in a fixed cell, 7 runs (36 atoms, 80 k-points): from 33 s (3 steps) to 51 s (5 steps) on 16 vCPUs (AMD EPYC), summing to 5.0 min.", "r²SCAN single point with band energies, 3 runs (36 atoms, 24 k-points, bands at 35 k-points): 15 to 18 s each on 16 vCPUs (AMD EPYC), summing to 49 s.", "Together these used 93 vCPU-minutes."]}}